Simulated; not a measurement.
{"formula": "RbKAgH3", "space_group": "P2_1/m", "property": "spin–orbit splittings at the band edges", "method": {"name": "r²SCAN with spin–orbit coupling", "program": "dft", "known_error": "In our tests on 11 semiconductors with no atom heavier than tellurium, r²SCAN's split-off energies were typically 5% under the measured ones (in Carrier and Wei, arXiv:cond-mat/0403409), while its gaps are usually too narrow, and its spin splittings have had only one test against measurement (Sakano et al., arXiv:1205.3005)."}, "notes": ["The bands, and so the gap, were made self-consistent with spin–orbit coupling, with no atom moved.", "The crystal has an inversion, which with time reversal keeps every level twofold, so no band's spins are split.", "Coordinates of k are in the reciprocal axes of the conventional cell.", "The remaining notes are on the crystal's structure and ground state.", "The gap in r²SCAN is typically 20 to 30% too narrow, by our tests."], "values": {"r²SCAN_gap_without_the_coupling_eV": 2.61, "r²SCAN_gap_with_the_coupling_eV": 2.61, "valence_top_at": "Γ", "conduction_bottom_at": "near k = (0.5, 0.46, −0.5)", "valence_spin_splitting_meV": 0, "valence_spin_splitting_coefficient_α_eV_Å": 0, "conduction_spin_splitting_meV": 0, "conduction_spin_splitting_coefficient_α_eV_Å": 0}, "structure": {"cell": {"a": 7.149, "b": 4.255, "c": 9.53, "beta": 105.66}, "sites": [["Rb", "2e", 0.0058, 0.25, 0.2915], ["K", "2e", 0.4645, 0.25, 0.6558], ["Ag", "2e", 0.3295, 0.25, 0.0162], ["H", "2e", 0.2512, 0.25, 0.8339], ["H", "2e", 0.3678, 0.25, 0.1983], ["H", "2e", 0.7557, 0.25, 0.5114]], "relaxed_in": "r²SCAN", "starting_structure": "a calculated one from the Alexandria database"}, "ground_state": {"method": "r²SCAN", "program": "dft", "energy_above_hull_meV_per_atom": 48, "magnetic_order": "none"}, "notes_on_the_results": {"notes": ["Without the coupling, neither edge is a threefold level that lies clear of the other bands, so no split-off energy is given."]}, "run_times": {"this_property": ["r²SCAN+SOC single point with band energies (12 atoms, 36 k-points, with a search for the band edges over many further k-points): 10 s on 16 vCPUs (AMD EPYC)."]}}